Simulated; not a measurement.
{"formula": "ThAu2Al2", "space_group": "P4/nmm", "property": "Mössbauer parameters", "of": {"nucleus": "197Au"}, "method": {"name": "r²SCAN", "program": "dft", "known_error": "Those of linear gold(I) were 11 to 38% too small, and those of square-planar gold(III) up to 1.9 mm/s off, most of all where the measured one is near zero."}, "notes": ["Spin–orbit coupling is left out, which can move the gradients at and beside Th and Au. In our tests it moved some heavy elements' by next to nothing, and Bi's in Bi₂Se₃ by over half.", "The line was fitted to shifts from −1.47 to +2.45 mm/s, so one outside that range may be further off."], "values": {"sites": {"Au1": {"isomer_shift_mm_per_s": null, "quadrupole_splitting_mm_per_s": -2.55, "Vzz_1e21_V_per_m2": -24.0, "asymmetry": 0, "Vzz_axis": "along c"}, "Au2": {"isomer_shift_mm_per_s": null, "quadrupole_splitting_mm_per_s": 0.86, "Vzz_1e21_V_per_m2": 8.1, "asymmetry": 0, "Vzz_axis": "along c (towards a neighbouring Al)"}}}, "structure": {"origin_choice": 2, "cell": {"a": 4.398, "c": 10.406}, "sites": [["Th", "2c", 0.25, 0.25, 0.2474], ["Au", "2a", 0.75, 0.25, 0], ["Au", "2c", 0.25, 0.25, 0.6295], ["Al", "2b", 0.75, 0.25, 0.5], ["Al", "2c", 0.25, 0.25, 0.8694]], "relaxed_in": "r²SCAN", "starting_structure": "a calculated one from the Materials Project"}, "ground_state": {"method": "r²SCAN", "program": "dft", "energy_above_hull_meV_per_atom": 0, "magnetic_order": "none"}, "notes_on_the_results": {"notes": ["The parameters are for atoms at rest. Velocities are for the γ ray of 77.3 keV. The splitting has the sign of eQVzz, for the ground level's tabulated quadrupole moment Q of +547 mb (Stone, IAEA, INDC(NDS)-0833, 2021). A site's number counts its element's sites in the structure's order.", "At Au1 the isomer shift comes out as +4.13 mm/s.", "At Au2 the isomer shift comes out as +5.23 mm/s.", "By Löwdin's projections in the DFT code, Au1's d orbitals hold 9.55 electrons, and dxy + dx²−y² − (dxz + dyz)/2 − dz² is +0.04, with z along the axis of Vzz; Au2's d orbitals hold 9.49 electrons, and dxy + dx²−y² − (dxz + dyz)/2 − dz² is 0.00, with z along the axis of Vzz. These counts move charge from anions to cations, so they compare only between sites with like neighbours, and to about 0.03 electron. A positive imbalance makes Vzz more positive, but uneven p orbitals, which aren't counted, often outweigh it.", "The isomer shift is against a source in Pt, from the density at the nucleus by a straight line that is fitted to the measured shifts of 12 sites. It misses those by nearly a fifth of their range, so the shift isn't given as a value."]}, "run_times": {"this_property": ["r²SCAN single point with electric field gradients (10 atoms, 1,960 k-points): 1.9 min on 4 vCPUs (Intel Xeon).", "r²SCAN single point with electric field gradients on a coarser k-mesh as a check (10 atoms, 968 k-points): 32 s on 4 vCPUs (Intel Xeon).", "r²SCAN single point (10 atoms, 432 k-points): 25 s on 4 vCPUs (AMD EPYC).", "Together these used 12 vCPU-minutes."]}}